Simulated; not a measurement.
{"material": "amorphous SiO₂/largely crystalline HfO₂ with an oxide layer of 75% Li and 25% Pb", "family": "dipole layers between amorphous silica and largely crystalline hafnia", "design": {"dopant": "Li", "codopant": "Pb", "share": 25}, "added_cations_1e14_per_cm2": {"Li": 5.44, "Pb": 1.81}, "method": "Learned potentials made this structure. NEP89 quenched the two films, and PET-MAD relaxed them, and then, with every mass set to 25 u, melted the middle of the stack at 5000 K, held it at 3200 K for 4.5 ps, cooled it to 1400 K in 9 ps and then to 100 K, and relaxed it. r²SCAN at 500 eV (PAW, Γ point, dipole correction) then relaxed it for up to 12 steps, towards 0.12 eV/Å. Atoms tagged 0 stayed where the potentials put them, and those tagged 2 moved as one body. The undoped stacks' and crystalline oxides' values were calculated beforehand in the DFT code, with the same PAW files. A threshold shift is the vacuum step of a blank, which is the same stack with a layer of HfO₂, less this stack's.", "check_against_measurements": "This method missed its check: for six elements, differences between mean shifts were 0.32 V off, where 0.25 was allowed and predicting no change gives 0.44. That supports a large change's direction, and not its size. The other quantities are unchecked. No measured shift was compared for Li. No measured shift was compared for Pb.", "limits": "There is no silicon channel, gate metal or fixed charge, and the layer was put at the interface by hand. The potentials have no explicit long-range electrostatics. PET-MAD's energies favour large dipoles more than r²SCAN's do, so it probably exaggerates differences between layers. The slab's free faces can set its gap. The melt's height is fixed by an assumed volume for each oxide, which the added thickness mostly repeats.", "note": "This is one small glass. Its step scatters from glass to glass by 0.6 to 1.2 V, depending on the layer, so only the mean of many is a prediction. A state's shares are as the DFT code divides it among the atoms, and another division would give other shares.", "zero_of_the_shifts": "The blank only adds HfO₂ to HfO₂, which should shift nothing, yet its vacuum step lies 0.26 ± 0.05 V from that of the stack with no layer, for an unknown cause. So the zero of these shifts is unsure by about that much, and those from the blank were mostly more negative than the measured ones.", "threshold_shift_of_all_cells_V": {"mean": -0.996, "standard_error": 0.079, "cells": 126, "mean_from_the_stack_with_no_layer": -0.726}, "r2SCAN": {"vacuum_step_hafnia_less_silica_eV": 0.482, "slab_gap_eV": 3.825, "highest_filled_state_shares": {"Si": 0.0, "O": 0.95, "Hf": 0.05, "Li": 0.0, "Pb": 0.0}, "lowest_empty_state_shares": {"Si": 0.27, "O": 0.63, "Hf": 0.0, "Li": 0.03, "Pb": 0.07}, "threshold_shift_V": -2.108, "largest_force_left_eV_per_angstrom": 0.052, "dopants": {"Li": {"effective_coordination_number": 3.07, "oxygen_bond_angstrom": 1.94, "share_of_its_oxygens_on_Si": 0.76, "share_of_its_oxygens_on_Hf": 0.71}, "Pb": {"effective_coordination_number": 3.66, "oxygen_bond_angstrom": 2.361, "share_of_its_oxygens_on_Si": 0.89, "share_of_its_oxygens_on_Hf": 0.44}}, "Si_O_Si_bridges": 39, "oxygens_on_one_Si": 19, "O_O_bonds": 0}, "structure_from_the_learned_potentials": {"cell_angstrom": [10.5, 10.5, 28.0], "elements": "Si Si O O Si O O Si O Si Si Si O O O O Si Si O O O O Si O O O O O Si O Si O O O O O Si O Si O Si O O O O O O O O O Si O Si Si Si Si O Si O O O O O Si Si O O O O O O Si O O O O O O Hf O O O O O Hf O O Hf O Hf O O Hf O O O Hf Hf O Hf Hf O O Hf O O O O Hf Hf O Hf Hf Hf O O O O Hf O O O O O O O Hf O Hf Hf O O Hf O O O O Hf Hf Hf O Hf O O Li O Li Pb O Li Li Li Pb O Li O O", "tags": "1001111011100101110100101010010110101001110001111110100011100001001110101122122121122222211111211212222112122221212111122211111121222121212111221111111111111", "positions_angstrom": [[9.54, 5.101, 15.799], [10.06, 7.42, 6.364], [2.42, 7.739, 7.502], [3.657, 7.962, 9.808], [0.104, 7.898, 16.212], [2.081, 1.012, 10.594], [9.437, 5.296, 9.969], [6.4, 3.985, 6.91], [5.641, 9.547, 10.268], [3.547, 4.985, 15.233], [2.732, 2.437, 13.934], [7.18, 6.887, 6.057], [9.618, 8.591, 7.415], [9.494, 6.627, 13.005], [2.889, 2.609, 8.426], [0.894, 9.346, 10.093], [3.011, 0.436, 11.944], [0.206, 4.537, 10.627], [6.654, 5.325, 5.967], [8.094, 4.708, 15.154], [2.307, 5.9, 5.706], [6.117, 7.909, 5.327], [4.169, 2.941, 11.425], [0.992, 3.598, 6.9], [4.144, 3.976, 10.129], [8.722, 7.001, 5.498], [7.096, 1.21, 10.888], [6.251, 1.048, 8.474], [8.091, 9.01, 7.78], [5.583, 3.24, 12.167], [3.432, 8.661, 8.352], [3.662, 9.45, 11.917], [1.484, 10.364, 12.572], [0.709, 1.144, 8.347], [0.018, 4.11, 12.207], [4.889, 4.062, 7.479], [9.414, 8.161, 13.496], [2.571, 5.163, 8.181], [4.986, 8.916, 5.952], [1.436, 7.696, 12.124], [1.58, 0.157, 9.341], [9.761, 9.172, 12.239], [0.806, 8.001, 5.459], [0.138, 6.085, 7.124], [6.625, 2.439, 6.329], [7.234, 1.393, 13.441], [8.035, 3.453, 11.886], [0.226, 4.992, 14.744], [1.476, 5.491, 10.932], [0.539, 3.413, 9.482], [4.655, 8.533, 11.045], [2.778, 10.134, 8.345], [0.814, 9.121, 11.75], [1.266, 2.675, 8.235], [3.678, 4.028, 8.546], [6.469, 0.862, 6.849], [5.304, 7.393, 11.929], [6.954, 2.291, 12.125], [9.734, 4.305, 17.225], [7.447, 4.266, 8.109], [7.717, 10.283, 6.793], [4.834, 8.659, 7.558], [3.55, 8.438, 5.265], [6.708, 0.138, 9.761], [1.484, 5.181, 6.955], [7.299, 7.582, 7.543], [4.278, 1.344, 11.277], [7.931, 9.642, 9.261], [9.413, 6.709, 16.336], [5.354, 0.035, 5.924], [5.638, 9.313, 14.437], [2.321, 7.546, 5.887], [10.003, 1.185, 17.958], [10.16, 9.136, 17.179], [3.626, 4.547, 22.684], [6.072, 8.041, 22.732], [3.434, 0.952, 13.655], [6.391, 6.289, 20.919], [7.508, 1.041, 21.199], [3.14, 5.329, 16.731], [3.67, 6.286, 20.723], [0.056, 8.363, 14.648], [2.541, 8.082, 19.038], [8.925, 9.789, 20.723], [7.509, 4.54, 21.205], [8.879, 8.041, 22.68], [3.625, 1.042, 22.675], [2.26, 8.038, 21.201], [6.066, 1.037, 22.724], [0.986, 5.832, 12.993], [5.08, 3.286, 17.507], [8.014, 8.717, 14.047], [8.823, 9.946, 18.449], [5.638, 1.072, 15.705], [8.873, 1.043, 22.676], [2.381, 10.36, 16.51], [4.267, 10.196, 15.414], [10.173, 6.289, 22.308], [7.674, 1.147, 19.079], [2.26, 4.54, 21.206], [4.925, 9.787, 22.303], [6.39, 2.791, 20.917], [1.145, 9.79, 20.921], [8.704, 6.284, 18.536], [2.814, 5.715, 13.951], [6.07, 4.536, 22.735], [2.366, 4.476, 19.103], [8.919, 2.794, 20.723], [4.922, 6.288, 22.311], [2.256, 1.041, 21.204], [3.67, 2.797, 20.725], [2.037, 6.319, 18.174], [7.511, 8.039, 21.205], [6.432, 4.583, 16.419], [1.141, 6.289, 20.914], [2.214, 1.009, 19.117], [4.66, 9.241, 17.147], [7.924, 8.139, 18.957], [8.962, 2.891, 18.494], [8.877, 4.547, 22.681], [3.673, 9.787, 20.719], [1.14, 2.79, 20.914], [6.899, 6.182, 17.35], [3.492, 3.352, 14.986], [1.838, 2.526, 17.054], [7.563, 2.843, 17.057], [0.77, 1.072, 16.328], [4.603, 1.01, 18.647], [10.172, 9.788, 22.31], [6.186, 1.45, 17.606], [0.822, 8.037, 22.731], [0.816, 1.041, 22.733], [4.922, 2.79, 22.31], [7.91, 4.524, 19.157], [0.82, 4.537, 22.731], [0.137, 6.427, 18.578], [3.629, 8.04, 22.673], [3.225, 2.775, 18.439], [10.171, 2.79, 22.308], [3.286, 9.895, 18.513], [1.561, 7.359, 16.491], [7.464, 0.014, 14.89], [6.396, 9.788, 20.911], [8.919, 6.291, 20.723], [8.822, 4.651, 13.206], [9.441, 0.712, 15.081], [4.528, 6.188, 13.147], [7.269, 5.057, 10.339], [2.88, 3.161, 12.444], [6.244, 8.026, 17.461], [2.01, 7.084, 10.353], [6.385, 8.105, 13.313], [10.041, 1.539, 12.96], [1.237, 2.063, 14.443], [9.241, 4.763, 8.175], [5.154, 5.306, 15.022], [7.456, 10.21, 16.969]]}, "structure_after_r2SCAN": {"cell_angstrom": [10.5, 10.5, 28.0], "elements": "Si Si O O Si O O Si O Si Si Si O O O O Si Si O O O O Si O O O O O Si O Si O O O O O Si O Si O Si O O O O O O O O O Si O Si Si Si Si O Si O O O O O Si Si O O O O O O Si O O O O O O Hf O O O O O Hf O O Hf O Hf O O Hf O O O Hf Hf O Hf Hf O O Hf O O O O Hf Hf O Hf Hf Hf O O O O Hf O O O O O O O Hf O Hf Hf O O Hf O O O O Hf Hf Hf O Hf O O Li O Li Pb O Li Li Li Pb O Li O O", "tags": "1001111011100101110100101010010110101001110001111110100011100001001110101122122121122222211111211212222112122221212111122211111121222121212111221111111111111", "positions_angstrom": [[9.36, 5.544, 15.62], [10.06, 7.42, 6.364], [2.42, 7.739, 7.502], [3.646, 8.017, 9.825], [-0.043, 8.332, 16.018], [2.062, 1.088, 10.537], [9.418, 5.406, 9.812], [6.4, 3.985, 6.91], [5.635, 9.612, 10.282], [3.399, 5.244, 15.094], [2.605, 2.689, 13.805], [7.18, 6.887, 6.057], [9.618, 8.591, 7.415], [9.357, 6.876, 12.871], [2.889, 2.609, 8.426], [0.897, 9.386, 10.034], [2.961, 0.569, 11.904], [0.152, 4.655, 10.536], [6.654, 5.325, 5.967], [7.933, 5.14, 14.945], [2.307, 5.9, 5.706], [6.117, 7.909, 5.327], [4.137, 3.069, 11.388], [0.992, 3.598, 6.9], [4.165, 4.074, 10.087], [8.722, 7.001, 5.498], [7.081, 1.31, 10.846], [6.251, 1.048, 8.474], [8.091, 9.01, 7.78], [5.528, 3.398, 12.134], [3.432, 8.661, 8.352], [3.626, 9.586, 11.896], [1.427, 10.491, 12.51], [0.709, 1.144, 8.347], [-0.094, 4.279, 12.119], [4.889, 4.062, 7.479], [9.262, 8.422, 13.324], [2.571, 5.163, 8.181], [4.986, 8.916, 5.952], [1.355, 7.847, 12.076], [1.593, 0.182, 9.316], [9.663, 9.369, 12.033], [0.806, 8.001, 5.459], [0.138, 6.085, 7.124], [6.625, 2.439, 6.329], [7.229, 1.719, 13.34], [7.939, 3.684, 11.622], [0.09, 5.308, 14.643], [1.401, 5.633, 10.817], [0.502, 3.461, 9.441], [4.62, 8.633, 11.066], [2.778, 10.134, 8.345], [0.745, 9.264, 11.691], [1.266, 2.675, 8.235], [3.678, 4.028, 8.546], [6.469, 0.862, 6.849], [5.261, 7.494, 11.949], [6.914, 2.504, 11.98], [9.491, 4.809, 17.078], [7.447, 4.266, 8.109], [7.717, 10.283, 6.793], [4.834, 8.659, 7.558], [3.55, 8.438, 5.265], [6.718, 0.175, 9.771], [1.484, 5.181, 6.955], [7.299, 7.582, 7.543], [4.237, 1.476, 11.23], [7.923, 9.655, 9.258], [9.243, 7.165, 16.091], [5.354, 0.035, 5.924], [5.525, 9.567, 14.364], [2.321, 7.546, 5.887], [9.783, 1.649, 17.764], [10.024, 9.595, 16.969], [3.374, 5.055, 22.434], [5.819, 8.55, 22.482], [3.3, 1.193, 13.544], [6.139, 6.798, 20.669], [7.256, 1.55, 20.949], [2.968, 5.677, 16.559], [3.418, 6.794, 20.473], [-0.096, 8.75, 14.442], [2.278, 8.585, 18.806], [8.673, 10.297, 20.472], [7.256, 5.049, 20.955], [8.627, 8.55, 22.43], [3.373, 1.55, 22.424], [2.007, 8.547, 20.951], [5.814, 1.545, 22.474], [0.852, 6.02, 12.881], [4.911, 3.749, 17.282], [7.87, 9.015, 13.848], [8.651, 10.417, 18.247], [5.464, 1.4, 15.473], [8.62, 1.552, 22.426], [2.236, 10.774, 16.324], [4.123, 10.479, 15.275], [9.921, 6.797, 22.058], [7.443, 1.616, 18.838], [2.007, 5.049, 20.956], [4.672, 10.295, 22.053], [6.138, 3.3, 20.667], [0.893, 10.298, 20.671], [8.492, 6.759, 18.307], [2.676, 5.901, 13.779], [5.818, 5.045, 22.485], [2.089, 4.944, 18.869], [8.666, 3.303, 20.473], [4.67, 6.796, 22.061], [2.004, 1.55, 20.954], [3.417, 3.306, 20.475], [1.839, 6.791, 17.966], [7.259, 8.547, 20.955], [6.299, 5.015, 16.257], [0.888, 6.797, 20.664], [1.978, 1.505, 18.867], [4.52, 9.671, 17.055], [7.712, 8.62, 18.721], [8.726, 3.349, 18.286], [8.625, 5.055, 22.431], [3.42, 10.295, 20.469], [0.887, 3.298, 20.664], [6.733, 6.689, 17.075], [3.36, 3.603, 14.861], [1.591, 2.979, 16.815], [7.381, 3.252, 16.802], [0.592, 1.438, 16.177], [4.363, 1.532, 18.396], [9.92, 10.297, 22.06], [5.964, 1.895, 17.358], [0.569, 8.545, 22.481], [0.563, 1.55, 22.483], [4.669, 3.298, 22.06], [7.635, 5.001, 18.889], [0.568, 5.046, 22.481], [-0.065, 6.96, 18.314], [3.376, 8.548, 22.423], [2.998, 3.279, 18.174], [9.918, 3.298, 22.058], [3.076, 10.383, 18.318], [1.424, 7.778, 16.248], [7.314, 0.291, 14.737], [6.143, 10.296, 20.661], [8.666, 6.8, 20.473], [8.662, 4.891, 13.06], [9.319, 1.013, 14.914], [4.437, 6.221, 12.994], [7.249, 5.325, 10.182], [2.809, 3.369, 12.309], [6.117, 8.534, 17.316], [1.896, 7.263, 10.311], [6.232, 8.168, 13.45], [9.942, 1.68, 12.805], [1.101, 2.334, 14.257], [9.273, 4.587, 8.146], [4.993, 5.593, 14.829], [7.287, 10.616, 16.78]]}, "run_times": ["melt and quench of 2 cells with the learned potential PET-MAD, 64 runs (157 atoms): 3,296 to 5,521 s each on 4 vCPUs (AMD EPYC, Intel Xeon).", "r²SCAN relaxation, 126 runs (157 atoms): 100 to 691 s each on 16 vCPUs (AMD EPYC, Intel Xeon).", "HSE06 single point, 4 runs (157 atoms): 333 to 671 s each on 16 vCPUs (AMD EPYC, Intel Xeon)."]}